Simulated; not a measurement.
{"property": "how strain changes a hop's barrier", "host": "zinc-blende ZnSe", "formula": "ZnSe", "defect": "Li on a site of Zn paired with a vacancy of Zn", "symbol": "Li_Zn–v_Zn", "method": "Plane-wave PAW DFT, in a supercell of 256 sites with one k-point away from Γ, Gaussian smearing of 0.01 eV and no symmetry, at 0 K and without vibrations, dispersion or spin–orbit coupling. The starts are the lowest form and the highest saddle of the lowest path for long-range travel that a search with elastic bands had found in r²SCAN, without strain and with an older build. That path keeps the vacancy within 5.6 Å of the guest. r²SCAN relaxed the atoms to 0.005 eV/Å without strain, and to 0.01 at each strain of the series. The saddle, to twice those forces, came from a minimum-mode search that tested its curvature and order once but not its ends, and was mostly followed by relaxations across that mode and our own Newton steps along it. HSE06 and PBEsol each moved the atoms again, without strain. Each method has its own lattice and elastic constants, and its cutoff's middle is 450 eV in r²SCAN, 390 eV in HSE06 and 390 eV in PBEsol. Each relaxed cell was searched for lower electronic states. A strained one starts from the unstrained structure and magnetic order, so another form may come lower under strain. Dipoles come from the stress less the perfect supercell's, averaged over the defect's own symmetry. Charged formation energies have Kumagai and Oba's correction, with r²SCAN's static permittivity and its slope in the strain. Their dipoles take the band edge's own slope, in place of the program's estimated offset. A barrier is a plain difference of energies.", "known_error": "This kind missed its check against measurements. The main methods missed five measured migration volumes, all small, by 93% of their mean size on average. Only one was in a host with a gap, germanium, where r²SCAN has the right sign but over twice the size. No saddle's anisotropy was checked. A migration volume can depend on the supercell's size, mostly in oxides and Ge. In r²SCAN a larger supercell changed 13 of 77 migration volumes by over 10% and 0.5 Å³, with a median of 19% among those. Ten of them were among the 32 in oxides, and two among the five in Ge.", "definitions": "Strain and stress are positive in tension. The conventional cell's a lies along x and its b in the plane of x and y, and tensors are listed as xx, yy, zz, yz, xz and xy. The elastic dipole is minus the formation energy's slope in the strain, with the atoms' chemical potentials fixed. The relaxation volume is that energy's slope in the pressure, where 1 Å³ is 6.24 meV/GPa. It's the crystal's change of volume at a fixed number of sites. An atom's listed neighbours are only its nearest, and may leave out bonds that are over about a tenth longer. So these volumes and the series leave out the new site that a vacancy's atom may take elsewhere, which its formation volume and enthalpy would include. A charged defect's values depend on where its electrons go, and have the Fermi level tied to the valence band's top unless they name the conduction band. Where a strain splits either edge, dipoles and slopes take its mean. The barrier is the saddle's energy over the lowest form's, which needn't lie beside it, and leaves out the defect's formation. The migration dipole is the saddle's less the mean over the lowest form's orientations, and a positive migration volume means that pressure raises the barrier. Under biaxial strain the crystal is a film on the named plane with a free face, and under uniaxial stress a bar along the named direction with free sides, both by linear elasticity. Slopes are for the printed orientation under each equivalent plane or direction. The series takes at each sign the one that lowers the energy most, as if the defect could turn, and does so for the form and the saddle separately, so it gives the easiest copy of this hop, which needn't be enough for long-range travel. The barrier's slopes hold only while a strain splits the lowest form's orientations by less than kT.", "notes": ["The guest and the vacancy have formal charges of one sign, so the pair may not stay together.", "Another saddle on the path lay within 0.15 eV of this one, and could become the highest under strain.", "At the charge -3: In the search this pair lay above its separated parts at every Fermi level, so it isn't bound, and would last only while they can't move.", "This charge needn't be the stable one at a given Fermi level.", "In r²SCAN the correction for the charge's images gives +5 Å³ of the relaxation volume of the lowest form, which is less sure for that.", "In r²SCAN the correction for the charge's images gives +5 Å³ of the relaxation volume of the saddle, which is less sure for that."], "host_crystal": {"space_group": "F-43m", "a_b_c_Å": {"r²SCAN": [5.667, 5.667, 5.667], "HSE06": [5.701, 5.701, 5.701], "PBEsol": [5.634, 5.634, 5.634]}, "volume_per_atom_Å3": {"r²SCAN": 22.74, "HSE06": 23.16, "PBEsol": 22.35}, "bulk_modulus_GPa": {"r²SCAN": 65, "HSE06": 62, "PBEsol": 65}, "elastic_constants_in_r²SCAN_GPa": {"C11": 90, "C12": 53, "C44": 41}, "band_gap_eV": {"r²SCAN": 1.88, "HSE06": 2.34, "PBEsol": 1.24}, "gap_under_pressure_meV_per_GPa": {"r²SCAN": 65.6, "HSE06": 72.1, "PBEsol": 60.9}}, "lowest_form": {"charge": -3, "net_spin_μB": 0, "structure_in_r²SCAN": {"point_group_within_0.04_Å": "m", "in_words": "One Li has 4 Se at 2.43 to 2.51 Å, and lies on a site of Zn, which in the perfect crystal has 4 neighbours at a mean 2.45 Å. A site of Zn, which in the perfect crystal has 4 neighbours at a mean 2.45 Å, is empty, with 4 Se at 2.27 to 2.32 Å from its middle.", "nearest_atoms_Å": ["Li 1.38 -1.38 -0.03", "Se -0.08 0.08 -1.31", "Se -2.71 2.71 -1.29", "Se -0.03 2.71 1.38", "Se -2.71 0.04 1.38", "Se 2.87 -2.87 -1.39", "Se 2.86 -0.02 1.47", "Se 0.02 -2.86 1.47"]}, "Bader_charges_and_volumes_in_r²SCAN": "Li +0.87 e and 3.6 Å³; the perfect host's Se -0.84 e and 30.9 Å³; the perfect host's Zn +0.84 e and 14.6 Å³", "elastic_dipole_eV": {"r²SCAN": [-4.4, -4.4, -4.0, 0.0, 0.0, 0.3], "HSE06": [-3.6, -3.6, -3.2, 0.0, 0.0, 0.3], "PBEsol": [-6.1, -6.1, -5.8, 0.0, 0.0, 0.2]}, "relaxation_volume_Å3": {"r²SCAN": -10.5, "HSE06": -8.9, "PBEsol": -14.7}, "relaxation_volume_with_the_Fermi_level_at_the_conduction_band_Å3": {"r²SCAN": -42.1, "HSE06": -43.6, "PBEsol": -44.0}}, "saddle": {"charge": -3, "net_spin_μB": 0, "structure_in_r²SCAN": {"point_group_within_0.04_Å": "m", "in_words": "One Li has 4 Se at 2.38 to 2.48 Å, and lies on a site of Zn, which in the perfect crystal has 4 neighbours at a mean 2.45 Å. One Zn lies between the sites, with 1 Se at 2.27 Å and 2 Se at 2.63 Å. A site of Zn, which in the perfect crystal has 4 neighbours at a mean 2.45 Å, is empty, with 3 Se at 2.29 to 2.43 Å and 1 Se at 2.62 Å from its middle. A second has the same distances.", "nearest_atoms_Å": ["Zn -1.15 0.55 -0.55", "Li 2.32 -1.17 1.17", "Se 1.09 0.27 -0.27", "Se 0.75 3.04 2.42", "Se 0.75 -2.42 -3.04", "Se -1.96 -2.36 -0.33", "Se -1.96 0.33 2.36", "Se -2.02 0.36 -3.02", "Se -2.02 3.02 -0.36", "Se 0.81 -2.54 2.54", "Se 3.71 -2.56 -0.34", "Se 3.71 0.34 2.56"]}, "Bader_charges_and_volumes_in_r²SCAN": "Li +0.87 e and 3.5 Å³; Zn +0.87 e and 14.5 Å³", "elastic_dipole_eV": {"r²SCAN": [-1.6, -5.8, -5.8, -1.4, -0.2, 0.2], "HSE06": [-0.6, -4.6, -4.6, -1.5, -0.2, 0.2], "PBEsol": [-3.8, -8.0, -8.0, -1.4, -0.1, 0.1]}, "relaxation_volume_Å3": {"r²SCAN": -10.8, "HSE06": -8.4, "PBEsol": -16.3}, "relaxation_volume_with_the_Fermi_level_at_the_conduction_band_Å3": {"r²SCAN": -42.4, "HSE06": -43.1, "PBEsol": -45.6}}, "hop": {"largest_moves_between_its_ends": "Zn by (0.0, 2.6, 2.6) Å", "barrier_eV": {"r²SCAN": 1.19, "HSE06": 1.19, "PBEsol": 1.15}, "migration_dipole_eV": {"r²SCAN": [2.7, -1.5, -1.5, -1.4, -0.2, 0.2], "HSE06": [2.9, -1.2, -1.2, -1.5, -0.2, 0.2], "PBEsol": [2.2, -2.0, -2.0, -1.4, -0.1, 0.1]}, "migration_volume_Å3": {"r²SCAN": -0.3, "HSE06": 0.5, "PBEsol": -1.6}, "slopes_of_the_barrier": {"meV_per_%_of_biaxial_strain": {"(0 0 1), (0 1 0)": {"r²SCAN": -29, "HSE06": -31, "PBEsol": -26}, "(1 0 0)": {"r²SCAN": 62, "HSE06": 56, "PBEsol": 67}}, "meV_per_%_of_strain_under_uniaxial_stress": {"[1 1 0], [1 0 -1]": {"r²SCAN": -16, "HSE06": -17, "PBEsol": -14}, "[1 -1 0], [1 0 1]": {"r²SCAN": -13, "HSE06": -13, "PBEsol": -12}, "[0 1 1]": {"r²SCAN": 45, "HSE06": 43, "PBEsol": 48}, "[0 1 -1]": {"r²SCAN": 17, "HSE06": 13, "PBEsol": 20}}}, "classical_rates_with_an_assumed_prefactor_of_1e13_per_s": {"at_400_°C": {"log10_of_hops_per_s": {"r²SCAN": 4.1, "HSE06": 4.1, "PBEsol": 4.4}, "factor_at_1_GPa_of_pressure": {"r²SCAN": 1.0, "HSE06": 0.95, "PBEsol": 1.2}, "range_of_the_methods_in_decades": 0.3}}}, "agreement_of_the_methods": "Each of the defect's volumes and slopes has 3 methods. Of the 11 that aren't close to zero, they differ on the sign of 1 (the migration volume), and their range is a median 16% of the largest size.", "series_in_r²SCAN": {"hydrostatic_pressure": {"volume_change_%": [-1.5, 0.0, 1.5], "pressure_GPa": [1.01, 0.0, -0.94], "lowest_form": {"mean_distance_from_Li_to_its_4_nearest_Se_Å": [2.469, 2.49, 2.512], "mean_distance_from_an_empty_site_of_Zn_to_its_neighbours_Å": [2.268, 2.305, 2.344]}, "saddle": {"mean_distance_from_Li_to_its_4_nearest_Se_Å": [2.428, 2.45, 2.474], "mean_distance_from_an_empty_site_of_Zn_to_its_neighbours_less_any_that_has_left_its_site_Å": [2.383, 2.416, 2.455]}, "barrier_eV": [1.185, 1.192, 1.186]}, "biaxial_strain_on_(0 0 1)_unless_another_is_named": {"strain_%": [-2.0, -1.0, 0.0, 1.0, 2.0], "stress_GPa": [-1.73, -0.84, 0.0, 0.78, 1.52], "volume_change_per_unit_strain": 0.83, "lowest_form": {"plane": ["(0 0 1)", "(0 0 1)", null, "(0 1 0)", "(0 1 0)"], "mean_distance_from_Li_to_its_4_nearest_Se_Å": [2.47, 2.479, 2.49, 2.503, 2.516], "mean_distance_from_an_empty_site_of_Zn_to_its_neighbours_Å": [2.272, 2.286, 2.305, 2.329, 2.353]}, "saddle": {"plane": ["(1 0 0)", "(1 0 0)", null, "(0 0 1)", "(0 0 1)"], "mean_distance_from_Li_to_its_4_nearest_Se_Å": [2.427, 2.438, 2.45, 2.463, 2.476], "mean_distance_from_an_empty_site_of_Zn_to_its_neighbours_less_any_that_has_left_its_site_Å": [2.381, 2.396, 2.416, 2.434, 2.45]}, "barrier_eV": [1.061, 1.13, 1.192, 1.161, 1.118]}, "uniaxial_stress_along_[1 1 0]_unless_another_is_named": {"strain_%": [-1.0, 0.0, 1.0], "stress_GPa": [-0.83, 0.0, 0.8], "volume_change_per_unit_strain": 0.42, "lowest_form": {"direction": ["[1 -1 0]", null, "[1 0 -1]"], "mean_distance_from_Li_to_its_4_nearest_Se_Å": [2.485, 2.49, 2.496], "mean_distance_from_an_empty_site_of_Zn_to_its_neighbours_Å": [2.298, 2.305, 2.319]}, "saddle": {"direction": ["[0 1 1]", null, "[1 1 0]"], "mean_distance_from_Li_to_its_4_nearest_Se_Å": [2.444, 2.45, 2.457], "mean_distance_from_an_empty_site_of_Zn_to_its_neighbours_less_any_that_has_left_its_site_Å": [2.405, 2.416, 2.426]}, "barrier_eV": [1.15, 1.192, 1.175]}}, "run_times": ["r²SCAN relaxation and search for lower states of the perfect supercell, in the DFT code (256 atoms): 343 s on 32 vCPUs (Intel Xeon).", "r²SCAN relaxation and search for lower states, in the DFT code (255 atoms): 557 s on 32 vCPUs (AMD EPYC 9755).", "r²SCAN relaxations and searches for lower states under strain of the perfect supercell, in the DFT code, 8 runs (256 atoms): 743 to 1,732 s each on 32 vCPUs (AMD EPYC 9755, Intel Xeon 6975P-C).", "r²SCAN relaxations and searches for lower states under strain, in the DFT code (255 atoms): 4,546 s on 32 vCPUs (AMD EPYC 9755).", "r²SCAN saddle search and search for lower states, in the DFT code (255 atoms): 2,664 s on 32 vCPUs (AMD EPYC 9755).", "r²SCAN saddle searches and searches for lower states under strain, in the DFT code (255 atoms): 6,315 s on 32 vCPUs (Intel Xeon 6975P-C).", "HSE06 relaxation and search for lower states of the perfect supercell, in the DFT code (256 atoms): 89 s on one H100.", "HSE06 relaxation and search for lower states, in the DFT code (255 atoms): 100 s on one H100.", "HSE06 saddle search and search for lower states, in the DFT code (255 atoms): 115 s on one H100.", "PBEsol relaxation and search for lower states of the perfect supercell, in the DFT code (256 atoms): 365 s on 32 vCPUs (AMD EPYC 9755).", "PBEsol relaxation and search for lower states, in the DFT code (255 atoms): 348 s on 32 vCPUs (Intel Xeon 6975P-C).", "PBEsol saddle search and search for lower states, in the DFT code (255 atoms): 478 s on 32 vCPUs (AMD EPYC 9755)."]}